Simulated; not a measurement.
{"formula": "Cs2CeF6", "space_group": "P-3m1", "property": "refractive index and optical absorption", "method": {"name": "r²SCAN by independent particles, moved to HSE06's gap, without excitons, local fields, phonons or spin–orbit coupling", "program": "dft", "known_error": "In our tests on 54 crystals with direct gaps over 1.2 eV, it missed the refractive index measured below the gap by 3% on average, while Abbe numbers were about a quarter too high, and absorption near the edge was often only half the measured."}, "notes": ["r²SCAN misplaces the f levels of Ce, so the transitions from or to them are unreliable.", "The onsets share the error of HSE06's gap. In our three tests on gaps that end in an empty f level, HSE06 without spin–orbit coupling lay 0 to 1.1 eV above the measured optical gap.", "The remaining notes are on the crystal's structure and ground state.", "The gap of a halide in r²SCAN is typically 25 to 35% too narrow, by our tests."], "caution": "Some of these results are doubtful; see the notes after them.", "structure": {"cell": {"a": 6.61, "c": 4.94}, "sites": [["Cs", "2d", "1/3", "2/3", 0.2959], ["Ce", "1a", 0, 0, 0], ["F", "6i", 0.1605, 0.8395, 0.7682]], "relaxed_in": "r²SCAN", "starting_structure": "a calculated one, made by putting other elements into a structure from the Materials Project or the Crystallography Open Database and relaxing it with the learned potential PET-OMat"}, "values": {"refractive_index_at_long_wavelengths": 1.54, "electronic_permittivity": 2.37, "refractive_index_at_589_nm": 1.55, "refractive_index_at_589_nm_by_polarisation": {"across c": 1.56, "along c": 1.53}, "birefringence_at_long_wavelengths": 0.029, "birefringence_at_589_nm": 0.031, "abbe_number": 55, "onset_of_direct_absorption_at_1_per_μm_eV": 5.76, "onset_above_band_gap_eV": 0.3, "onset_of_direct_absorption_at_10_per_μm_eV": 6.01, "direct_absorption_at_589_nm_per_μm": 0, "efficiency_of_an_ideal_solar_cell_0.5_μm_thick_by_direct_absorption_percent": 0.0}, "ground_state": {"method": "r²SCAN", "program": "dft", "energy_above_hull_meV_per_atom": 0, "magnetic_order": "none"}, "notes_on_the_results": {"notes": ["Every transition is moved up by 1.96 eV, which makes the least direct gap 5.48 eV, as in HSE06. The band gap in HSE06 is 5.46 eV, and without phonons nothing is absorbed between the two.", "The transition across r²SCAN's least direct gap, at M, is forbidden or nearly so: its Kane energy 2|p|²/m is under 0.01 eV. No transition at that point up to 3.0 eV higher has a mean Kane energy of 1 eV.", "Some polarisation reaches 1 per μm at 5.75 eV, and at 5.87 eV all of them do, a spread of 0.11 eV. By axis, it is first reached at 5.75 eV across c and 5.87 eV along c.", "Up to 12 eV, the mean ε₂, smoothed by 0.1 eV, has peaks of 1.4 at 6.1 eV, 0.87 at 6.5 eV, 2.2 at 7.1 eV and 2.7 at 8.1 eV.", "Spin–orbit coupling, which is left out, narrows the least direct gap by 0.19 eV, and may move the onsets by as much."]}, "run_times": {"this_property": ["HSE06 single point with band energies (9 atoms, 36 k-points, bands at 5 k-points): 23 s on 16 vCPUs (AMD EPYC).", "r²SCAN single point with independent-particle optics (9 atoms, 150 k-points, 85 bands, k·p interpolation between the k-points): 30 s on 4 vCPUs (Intel Xeon).", "r²SCAN single point with independent-particle optics (9 atoms, 150 k-points, 1 k-point for the optics, 32 empty bands): 29 s on 4 vCPUs (Intel Xeon).", "Together these used 10 vCPU-minutes."]}}